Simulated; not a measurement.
{"formula": "PtS2", "space_group": "P6_3mc", "property": "piezoelectric response", "method": {"name": "r²SCAN+rVV10, from the Berry phases and stresses of strained cells, the Born charges and the vibrations at Γ, at 0 K, with the response to a field in r²SCAN", "program": "dft", "known_error": "In our tests of r²SCAN on three crystals like wurtzite, d₃₃ was 2 to 20% from the measured one, and a soft crystal's coefficients, or those whose electrons' and atoms' parts largely cancel, can be much further off."}, "notes": ["The coefficients are the independent ones of one domain, in Voigt's notation, with x along a and y in the plane of a and b. e is for a held strain, and d for a free crystal. Both change sign in the inverted crystal.", "The values leave out spin–orbit coupling."], "caution": "The crystal's structure or ground state is in some doubt; see the notes after the results.", "structure": {"cell": {"a": 3.538, "c": 10.69}, "sites": [["Pt", "2b", "1/3", "2/3", 0], ["S", "2a", 0, 0, 0.1159], ["S", "2b", "1/3", "2/3", 0.3845]], "relaxed_in": "r²SCAN+rVV10", "starting_structure": "a calculated one from the Open Quantum Materials Database"}, "values": {"largest_longitudinal_e_C_per_m2": 0.2, "largest_longitudinal_d_pC_per_N": 5.9, "largest_shear_d_pC_per_N": 10.4, "size_of_hydrostatic_d_pC_per_N": 5.2, "largest_longitudinal_g_mV_m_per_N": 83.9, "largest_thickness_coupling_k2_percent": 1.4, "largest_shear_thickness_coupling_k2_percent": 1.1, "largest_clamped_film_e31f_C_per_m2": 0.08, "largest_harvesting_figure_GPa": 0.07, "e_C_per_m2": {"e15": 0.16, "e31": 0.06, "e33": 0.18}, "d_pC_per_N": {"d15": 10.4, "d31": -0.2, "d33": 5.7}, "elastic_constants_GPa": {"C11": 189, "C12": 64.6, "C13": 21.9, "C33": 33.2, "C44": 14.9}}, "ground_state": {"method": "r²SCAN+rVV10", "program": "dft", "energy_above_hull_meV_per_atom": 0, "magnetic_order": "none"}, "notes_on_the_results": {"notes": ["The longitudinal e is largest in size along any direction 37° from c, at +0.20 C/m². Of that, +0.09 comes from the electrons with the atoms held, and +0.11 from the atoms' shifts, to which the vibration at 302 cm⁻¹ (99% S, by kinetic energy) gives +0.18.", "A plate's most nearly longitudinal thickness vibration has a coupling k² of up to 1.4%, with the plate's normal along c. Along it, the static permittivity with the cell held is 7.5, and the stiffness against stretching is 33 GPa. A shear thickness vibration's k² is up to 1.1%, with the normal along any direction normal to c. Its motion is along (x, y, z) = (0.00, 0.00, 1.00) if the normal lies along x, with an e of 0.16 C/m² in size and a stiffness at zero field of 14.9 GPa. The static permittivity along that normal is 16.4.", "In a film that its substrate holds in the plane, the transverse coefficient e₃₁,f, which is the charge on its faces for a stretch in the plane, is up to 0.08 C/m² in size, with the film's normal along any direction 35° from c. With that normal, e₃₁,f is −0.08 C/m² for a stretch along (x, y, z) = (0.82, 0.00, −0.57) if the normal lies between x and z, against −0.06 for one across that. Of the −0.08, 0.00 comes from the electrons with the atoms held, and −0.08 from the atoms' shifts, to which the vibration at 302 cm⁻¹ (99% S, by kinetic energy) gives −0.30. The harvesting figure e₃₁,f²/ε is up to 0.07 GPa, with the normal along any direction 25° from c, where e₃₁,f is 0.07 C/m² in size and the film's relative permittivity is 9.2.", "In size, the largest longitudinal d is 5.9 pC/N, along any direction 30° from c. The largest voltage coefficient g of a plate with electrodes on its faces, which is d over the free crystal's permittivity, both along its normal, is 83.9 mV m/N, along c. The largest shear coefficient of any cut is 10.4 pC/N in size, with the field along any direction normal to c, and the shear in a plane that contains the field. The hydrostatic coefficient, which is the polarisation that an equal pressure on all sides gives, is 5.2 pC/N in size. For a field along the polar axis, in whichever sense gives the larger result, the least of the three principal strain coefficients is −0.2 pC/N. That is no further from zero than its error of 0.8 pC/N, so its sign isn't settled.", "The remaining notes are on the crystal's structure and ground state.", "At its size, the gap in r²SCAN+rVV10 is typically 20 to 40% too narrow, by our tests, and can be under half the real one."]}, "run_times": {"this_property": ["r²SCAN+rVV10 finite-difference Γ-point phonons with their ground state (6 atoms, 243 k-points): 29 s on 16 vCPUs (Intel Xeon).", "r²SCAN DFPT permittivity and Born charges with their ground state (6 atoms, 243 k-points, further k-points of its own for the field's response): 25 s on 4 vCPUs (Intel Xeon).", "r²SCAN+rVV10 single point with Berry-phase polarisation, 5 runs (6 atoms, 300 k-points): 6 to 11 s each on 4 vCPUs (Intel Xeon), summing to 42 s.", "Together these used 12 vCPU-minutes."]}}